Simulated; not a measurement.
{"formula": "K2PdC2", "space_group": "P-3m1", "property": "effective masses", "method": {"name": "r²SCAN without spin–orbit coupling or phonons, as the bare bands' conductivity masses, averaged over each edge's carriers at 300 K", "program": "The DFT code and BoltzTraP2 26.3.1", "known_error": "In our tests against HSE06 with spin–orbit coupling, r²SCAN's mean masses were 8% off for the electrons of 12 semiconductors and 13% off for the holes of nine, which were mostly too light."}, "notes": ["A carrier's mass is the harmonic mean over directions.", "The distance to the next band is the least at one k-point, among the states within 0.1 eV of the edge.", "Spin–orbit coupling splits a degenerate valence top, and can make the holes' density-of-states mass lighter.", "Values are capped at 50 mₑ. A heavier mass is only rough, and the interpolation's noise can make it far too light.", "The remaining notes are on the crystal's structure and ground state.", "In an intermetallic compound, boride, carbide or silicide of a transition metal, the gap in r²SCAN can be too wide as well as too narrow."], "structure": {"cell": {"a": 5.113, "c": 5.26}, "sites": [["K", "2d", "1/3", "2/3", 0.2826], ["Pd", "1a", 0, 0, 0], ["C", "2c", 0, 0, 0.38]], "relaxed_in": "r²SCAN", "starting_structure": "a calculated one from the Materials Project"}, "values": {"electron_mass_mₑ": 0.42, "electron_masses_by_direction_mₑ": {"in the ab plane": 0.75, "along c": 0.22}, "electron_density_of_states_mass_mₑ": 1.0, "effective_density_of_conduction_states_at_300_K_per_cm3": 2.6e+19, "conduction_bottom_at": "L", "distance_to_the_next_conduction_band_eV": 1.21, "hole_mass_mₑ": 0.81, "hole_masses_by_direction_mₑ": {"in the ab plane": "over 50", "along c": 0.27}, "hole_density_of_states_mass_mₑ": 9.8, "effective_density_of_valence_states_at_300_K_per_cm3": 7.7e+20, "valence_top_at": "A", "distance_to_the_next_valence_band_eV": 0.0}, "ground_state": {"method": "r²SCAN", "program": "dft", "energy_above_hull_meV_per_atom": 0, "magnetic_order": "none"}, "notes_on_the_results": {"notes": ["Holes, whose edge lies at A: 67 mₑ in the ab plane and 0.27 along c, with a harmonic mean of 0.81. Their density-of-states mass, with all bands and valleys, is 9.84 mₑ. Two bands meet at the edge."]}, "run_times": {"this_property": ["r²SCAN single point with band energies, 6 runs (5 atoms, 5×5×5 k-mesh): from 7 s (bands at 62 k-points) to 10 s (bands at 264 k-points) on 4 vCPUs (AMD EPYC), summing to 53 s.", "BoltzTraP2, band interpolation and Boltzmann transport (5 atoms, 3 bands, 737 irreducible k-points): 50 s on 4 vCPUs (AMD EPYC).", "Together these used 6.9 vCPU-minutes."]}}